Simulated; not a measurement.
{"material": "amorphous Zr₈₄Ti₁₆ oxide", "nominal_atomic_percent": {"O": 66.67, "Ti": 5.33, "Zr": 28.0}, "how_its_cells_were_made": "The learned potential PET-MAD-S 1.6 cooled 6 melts of about 100 atoms (starting temperature 3600 to 4000 K) at 78 to 250 K/ps, with its pressure corrected to DFT's, to 45% of their starting temperature, and then to 300 K in a few ps. VASP, in r²SCAN+rVV10 without spin, then relaxed each glass's atoms and volume at 0 K. Springs kept the hot anions from pairing. So fast a quench leaves more disorder than a real glass has, and the composition may really crystallise or unmix.", "cells": 6, "density": {"method": "The volume that VASP's r²SCAN+rVV10 gave after the learned potential's quench.", "known_error": "It was 4% from the measured density (root mean square) in 45 oxide glasses and dense films.", "g_per_cm3": 5.26}, "thermal_conductivity": {"method": "Calculated by the harmonic theory of Allen and Feldman, in r²SCAN+rVV10 without spin, by our plane-wave PAW DFT code. That relaxed each cell's atoms again at its volume, to 0.003 eV/Å, and found its force constants by perturbation theory, at 500 eV and Γ. They were interpolated to 4×4×4 wavevectors, with the long-ranged forces of the Born charges. A mode's diffusivity sums its couplings to the others by the heat flux, and we gave that sum's delta function a Gaussian's standard deviation of 1.1 to 1.2 meV, which is four spacings of the lower half of the modes. The modes have Bose–Einstein statistics, and the structure is frozen at every temperature. Anharmonicity, the long free paths of sound waves, any electrons' heat and a film's interfaces are left out.", "known_error": "It usually reads low, and it failed its check on films. For about 55 bulk oxide glasses at room temperature, it gave a median 0.8 of the measured value, and 0.65 to 1.1 for eight in ten. About a quarter of those were measured as diffusivities, which we multiplied by our own heat capacities. For 19 oxide and nitride films the median was 0.8 too, but that range was 0.5 to 1.6, and it predicted the changes between one laboratory's films no better than assuming none. In–Zn and In–Ga–Zn oxides read 0.45 to 0.75, and no oxide of Hf or Zr could be checked. Other temperatures are nearly unchecked, and the cold values can be much lower still, as Si₃N₄'s was at 100 K.", "numerical_tests": "In tests on three to fourteen oxide cells each, other k-points, a higher cutoff or HSE06 moved the value at 300 K by under 2%. Twice the atoms moved Al₂O₃'s by 2%, and SiO₂'s by −1 ± 8%. VASP's force constants, with our own sum, agreed within 3% in two cells.", "cautions": ["Some of these results are doubtful; see the notes after them."], "at_300_k_w_per_m_k": 1.07, "its_standard_error_over_the_cells": 0.02, "by_cell_at_300_k_w_per_m_k": {"1": 1.11, "2": 1.0, "3": 1.01, "4": 1.15, "5": 1.06, "6": 1.08}, "thermal_diffusivity_at_300_k_mm2_per_s": 0.419, "by_temperature_w_per_m_k": {"100 K": 0.496, "150 K": 0.719, "200 K": 0.878, "250 K": 0.99, "300 K": 1.07, "400 K": 1.16, "500 K": 1.22, "600 K": 1.25}, "notes_on_the_results": {"cautions": ["In cell 6, some interpolated modes away from Γ are imaginary, and are left out."]}}, "minimum_thermal_conductivity": {"method": "Cahill and Pohl's formula, for comparison, with the speeds of sound from Voigt's averages of VASP's r²SCAN+rVV10 elastic constants. For those a learned potential proposed how the ions follow a strain.", "known_error": "For about 75 oxides and nitrides, the value at 300 K was a median 1.0 times the measured one, and 0.7 to 1.6 for eight in ten. Such cells' Young's moduli average about a fifth under the measured ones, so the speeds are probably a tenth low.", "longitudinal_and_transverse_speeds_km_per_s": [6.08, 3.07], "at_300_k_w_per_m_k": 1.1, "at_high_temperature_w_per_m_k": 1.3}, "thermodynamics": {"method": "Our harmonic sums over the same r²SCAN+rVV10 modes of our DFT code, at constant volume.", "known_error": "They weren't checked against measurements. They leave out anharmonicity, expansion, the glass transition and the configurational entropy.", "heat_capacity_j_per_g_k": {"100 K": 0.182, "150 K": 0.291, "200 K": 0.376, "250 K": 0.439, "300 K": 0.485, "400 K": 0.542, "500 K": 0.574, "600 K": 0.593}, "vibrational_entropy_at_300_k_j_per_k_and_mole_of_atoms": 18.4, "zero_point_energy_mev_per_atom": 69.3}, "vibrations": {"method": "Our sums over the same harmonic r²SCAN+rVV10 modes and Allen–Feldman diffusivities of our DFT code, with the cells pooled. A participation ratio is 1 where all atoms share a mode's energy equally.", "known_error": "They weren't checked against measurements. In four cells of various glasses, VASP's wavenumbers agreed within about 5 cm⁻¹ (root mean square). So small a cell describes the lowest band poorly, and overstates a localised mode's participation ratio.", "columns": ["per cent of the modes", "their mean diffusivity in mm²/s", "per cent of the conductivity at 300 K", "their mean participation ratio at Γ", "per cent of the infrared intensity at Γ, by the Born charges of every cell"], "by_wavenumber_per_cm": {"0 to 50": [1.0, 1.283, 4.2, 0.22, 0.1], "50 to 100": [4.9, 0.671, 10.2, 0.28, 0.9], "100 to 150": [8.2, 0.525, 13.2, 0.32, 1.6], "150 to 200": [8.9, 0.494, 13.2, 0.39, 3.6], "200 to 250": [9.0, 0.454, 11.8, 0.44, 7.3], "250 to 300": [9.2, 0.404, 10.3, 0.46, 11.3], "300 to 350": [8.5, 0.356, 7.9, 0.47, 13.6], "350 to 400": [8.1, 0.337, 6.6, 0.44, 13.4], "400 to 450": [7.9, 0.334, 6.0, 0.41, 13.5], "450 to 500": [7.6, 0.314, 5.0, 0.4, 10.6], "500 to 550": [6.9, 0.286, 3.8, 0.35, 9.0], "550 to 600": [5.3, 0.277, 2.6, 0.31, 5.9], "600 to 650": [3.4, 0.264, 1.4, 0.29, 3.1], "650 to 700": [3.2, 0.313, 1.4, 0.32, 1.8], "700 to 750": [3.4, 0.315, 1.3, 0.28, 1.8], "750 to 800": [2.8, 0.248, 0.8, 0.18, 1.3], "800 to 850": [1.5, 0.181, 0.3, 0.1, 1.0], "850 to 900": [0.2, 0.116, 0.0, 0.04, 0.2]}}, "dielectric_response": {"method": "Perturbation theory in r²SCAN+rVV10 by our DFT code, on a shifted 2×2×2 mesh, with the ions' part from the harmonic modes at Γ. One soft mode can dominate that part in a cell, so these are medians over every cell.", "known_error": "These weren't themselves checked against measurements. In 356 oxide cells both constants were a median 2% above those of a method in VASP, whose static constant erred by about 25% against measured oxides. That one was 1.6 to 1.8 times too high for five of nine films with much La or Zr, and only 0.4 to 0.6 of the four highest measured constants, those of Nb₂O₅, SrTa₂O₆, LaLuO₃ and a bismuth borate.", "electronic_dielectric_constant": 4.84, "static_dielectric_constant": 25.5, "mean_born_charges_e": {"O": -2.6, "Ti": 4.95, "Zr": 5.24}}, "notes_on_the_results": {"remarks": ["2 of the 6 melts showed Bragg peaks at first, and ended amorphous only when cooled again, faster."]}, "run_times": ["r²SCAN+rVV10 relaxation, perturbation theory with a field and Allen–Feldman sums in our DFT code, 6 runs (99 to 102 atoms): 455 to 593 s each on 16 vCPUs (AMD EPYC)."]}